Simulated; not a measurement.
{"formula": "Al2SbAs", "space_group": "P-4m2", "property": "a dopant's or impurity's charge states, levels and formation energy", "of": {"defect": "interstitial Ru"}, "series": ["Guests between the atoms in Al2SbAs (P-4m2)", "Ru between the atoms in different crystals"], "results": {"r²SCAN+rVV10": {"method": {"name": "r²SCAN+rVV10 supercell at one k-point, searched from several starting structures in PBEsol, corrected for its size, and set against HSE06's band edges, with the energies of the states that are stable or nearly so from a larger supercell of 96 atoms at four k-points", "program": "VASP 6.6.1 for the supercells and the alignment of the band edges, and our DFT code for the host's permittivities, gap in HSE06 and competing phases, with our own scripts for the search, the relaxations and the size correction", "known_error": "As it's run here, against 10 measured levels of interstitials (all in Si or Ge), this method was 0.08 eV off on average, or 7% of the gap (18% at worst), where guessing mid-gap is 27% off. Any that it didn't find in the gap (2) count as at its edge. That passed our mark. As it's run here, against 33 measured levels of 4d and 5d metals on a site (21 in Si or Ge), this method was 0.18 eV off on average, or 14% of the gap (35% at worst), and mostly too high, where guessing mid-gap is 26% off. Any that it didn't find in the gap (5) count as at its edge. That passed our mark. The tests of the method as it's run here weren't blind: the calculation, and our rules for which values count, were refined after results on those cases had been seen, though nothing was fitted to them. Formation energies were checked only for 8 interstitial 3d metals in Si, and were 0.43 eV (16%) from measured ones on average, and mostly too low.", "formation_energies": "They are VASP's, all lowered by 0.02 eV, which is our DFT code's difference from it on single points at a charge of +1, each with its own elements. That is because VASP's PAW files here are lighter."}, "values": {"host_band_gap_in_HSE06_eV": 1.33, "stable_charges": [2, 1, 0], "transition_levels": [{"charges": "+2/+1", "above_valence_band_eV": 0.29, "below_conduction_band_eV": 1.05}, {"charges": "+1/0", "above_valence_band_eV": 0.88, "below_conduction_band_eV": 0.45}], "formation_energy_with_fermi_level_at_valence_band_top_eV": {"+2": 2.05, "+1": 2.33, "0": 3.21, "-1": 4.84, "-2": 6.54}, "formation_energy_with_fermi_level_in_mid_gap_eV": 3.0, "growth_for_these_energies": {"favours_the_defect": "most", "chemical_potentials_from_elements_at_0_K_eV": {"Ru": -1.3}, "in_equilibrium_with": ["the phases into which the crystal would decompose, in its place", "elemental Sb", "solid AlSb from the Materials Project", "solid RuAl₂ from the Materials Project"]}, "unpaired_electrons": {"+2": 0, "+1": 1, "0": 2}, "capture_of_a_carrier": {"check_of_the_relaxation_energy": {"method": "r²SCAN+rVV10 in VASP, on its own structures, corrected for each cell's size", "in_the_first_supercell_at_one_k_point_eV": 0.14, "in_96_atoms_with_four_k_points_eV": 0.13}, "charge_before": 0, "captures": "hole", "zero_phonon_line_eV": 0.88, "relaxation_energy_eV": 0.14, "mean_phonon_energy_meV": 26, "huang_rhys_factor": 5.3, "classical_barrier_to_nonradiative_capture_eV": 0.98, "emission_peak_if_radiative_eV": 0.74, "emission_width_at_300_K_eV": 0.21}}, "bader_charges": {"method": "Bader's partition of r²SCAN+rVV10's density in our DFT code, on VASP's structures and spins, in units of e. They are usually much smaller than formal charges.", "by_the_cell's_charge": {"+2": {"guest": -0.39, "nearest_neighbours": [{"element": "Al", "count": 4, "mean_charge": 2.02, "in_the_perfect_crystal": 1.99}, {"element": "Sb", "count": 4, "mean_charge": -1.65, "in_the_perfect_crystal": -1.91}, {"element": "As", "count": 2, "mean_charge": -1.84, "in_the_perfect_crystal": -2.06}]}, "+1": {"guest": -0.57, "nearest_neighbours": [{"element": "Al", "count": 4, "mean_charge": 2.01, "in_the_perfect_crystal": 1.99}, {"element": "Sb", "count": 4, "mean_charge": -1.69, "in_the_perfect_crystal": -1.91}, {"element": "As", "count": 2, "mean_charge": -1.96, "in_the_perfect_crystal": -2.06}]}, "0": {"guest": -0.68, "nearest_neighbours": [{"element": "Al", "count": 4, "mean_charge": 2.0, "in_the_perfect_crystal": 1.99}, {"element": "Sb", "count": 4, "mean_charge": -1.79, "in_the_perfect_crystal": -1.91}, {"element": "As", "count": 2, "mean_charge": -1.97, "in_the_perfect_crystal": -2.06}]}}}, "second_code": {"method": "Our DFT code repeated the stable states in r²SCAN+rVV10 as single points on VASP's structures and spins, with its own PAW files and its own energies of the elements. It then searched each for a lower electronic state, with the spin free and the atoms held. The structures, the band edges, any change in a larger supercell and any hydrogen-like estimate are taken from the first calculation, so those aren't checked.", "levels_above_valence_band": {"(+2/+1)": {"VASP_eV": 0.29, "dft_eV": 0.27, "difference_as_percent_of_the_gap": -1.5}, "(+1/0)": {"VASP_eV": 0.88, "dft_eV": 0.85, "difference_as_percent_of_the_gap": -1.7}}, "formation_energy_from_the_elements_in_mid_gap": {"VASP_eV": 1.71, "dft_eV": 1.7, "difference_as_percent": -0.9}, "search_by_charge": {"+2": "It found no state more than 0.05 eV lower.", "+1": "It found no state more than 0.05 eV lower.", "0": "It found no state more than 0.05 eV lower."}}, "g0w0": {"method": "Our DFT code ran G₀W₀ from r²SCAN, without spin–orbit coupling, on the host's own cell, with a k-mesh of 4×4×3, and on the defect's closed shells, with the supercell's 48 sites and one k-point. A closed shell's quasiparticle gives the level with the atoms held, and our own code corrects that for the cell's size, taking its charge as a point. VASP's energy of the relaxation that follows is added where an electron leaves, and subtracted where one arrives. A level that takes several electrons at once is the mean of its steps. These levels weren't converged in the cell's size or checked against measurements, and a d or f level can depend strongly on the functional from which G₀W₀ starts.", "host's_gap_eV": 1.6, "levels": {"(+2/+1)": {"r²SCAN+rVV10's_level_as_percent_of_HSE06's_gap": 21, "G₀W₀'s_level_above_its_valence_band_eV": 0.42, "as_percent_of_its_gap": 26, "steps": [{"from_charge": 2, "to_charge": 1, "G₀W₀'s_level_with_the_atoms_held_eV": 0.63, "r²SCAN+rVV10's_relaxation_energy_eV": 0.22}]}}}}, "HSE06": {"method": {"name": "HSE06 supercell at one k-point, with the atoms relaxed from where r²SCAN+rVV10 left them after a search in PBEsol, and corrected for its size, with r²SCAN+rVV10's changes of energy in a larger supercell of 96 atoms at four k-points", "program": "Our DFT code, after the semilocal runs in VASP 6.6.1, with our own scripts for the search, the relaxations and the size correction", "known_error": "As it's run here, against 9 measured levels of interstitials (all in Si or Ge), this method was 0.13 eV off on average, or 12% of the gap (28% at worst), where guessing mid-gap is 26% off. Any that it didn't find in the gap (2) count as at its edge. That missed our pass mark, since it lacked over a fifth of the levels. It gave no value for 1 more. As it's run here, against 33 measured levels of 4d and 5d metals on a site (21 in Si or Ge), this method was 0.12 eV off on average, or 10% of the gap (32% at worst), and mostly too high, where guessing mid-gap is 26% off. Any that it didn't find in the gap (6) count as at its edge. That passed our mark. The tests of the method as it's run here weren't blind: the calculation, and our rules for which values count, were refined after results on those cases had been seen, though nothing was fitted to them."}, "values": {"host_band_gap_eV": 1.34, "stable_charges": [2, 1, 0], "transition_levels": [{"charges": "+2/+1", "above_valence_band_eV": 0.13, "below_conduction_band_eV": 1.21}, {"charges": "+1/0", "above_valence_band_eV": 0.77, "below_conduction_band_eV": 0.58}], "capture_of_a_carrier": {"check_of_the_relaxation_energy": {"method": "r²SCAN+rVV10 in VASP, on its own structures, corrected for each cell's size", "in_the_first_supercell_at_one_k_point_eV": 0.14, "in_96_atoms_with_four_k_points_eV": 0.13}, "charge_before": 0, "captures": "hole", "zero_phonon_line_eV": 0.77, "relaxation_energy_eV": 0.16, "mean_phonon_energy_meV": 26, "huang_rhys_factor": 6.2, "classical_barrier_to_nonradiative_capture_eV": 0.57, "emission_peak_if_radiative_eV": 0.6, "emission_width_at_300_K_eV": 0.22}}}, "DD-RSH-CAM": {"method": {"name": "DD-RSH-CAM supercell at one k-point, with the atoms relaxed from where r²SCAN+rVV10 left them after a search in PBEsol, and corrected for its size, with r²SCAN+rVV10's changes of energy in a larger supercell of 96 atoms at four k-points", "program": "Our DFT code, after the semilocal runs in VASP 6.6.1, with our own scripts for the search, the relaxations and the size correction", "known_error": "As it's run here, against 9 measured levels of interstitials (all in Si or Ge), this method was 0.23 eV off on average, or 20% of the gap (54% at worst), and mostly too high, where guessing mid-gap is 26% off. Any that it didn't find in the gap (2) count as at its edge. That missed our pass mark, since it lacked over a fifth of the levels. It gave no value for 1 more. As it's run here, against 31 measured levels of 4d and 5d metals on a site (21 in Si or Ge), this method was 0.17 eV off on average, or 13% of the gap (32% at worst), and mostly too high, where guessing mid-gap is 25% off. Any that it didn't find in the gap (6) count as at its edge. That passed our mark. It gave no value for 2 more. The tests of the method as it's run here weren't blind: the calculation, and our rules for which values count, were refined after results on those cases had been seen, though nothing was fitted to them."}, "values": {"host_band_gap_eV": 1.42, "stable_charges": [2, 1, 0], "transition_levels": [{"charges": "+2/+1", "above_valence_band_eV": 0.06, "below_conduction_band_eV": 1.36}, {"charges": "+1/0", "above_valence_band_eV": 0.66, "below_conduction_band_eV": 0.76}], "capture_of_a_carrier": {"check_of_the_relaxation_energy": {"method": "r²SCAN+rVV10 in VASP, on its own structures, corrected for each cell's size", "in_the_first_supercell_at_one_k_point_eV": 0.14, "in_96_atoms_with_four_k_points_eV": 0.12}, "charge_before": 1, "captures": "electron", "zero_phonon_line_eV": 0.76, "relaxation_energy_eV": 0.17, "mean_phonon_energy_meV": 26, "huang_rhys_factor": 6.6, "classical_barrier_to_nonradiative_capture_eV": 0.5, "emission_peak_if_radiative_eV": 0.59, "emission_width_at_300_K_eV": 0.23}}}}, "agreement": "The functionals r²SCAN+rVV10, HSE06 and DD-RSH-CAM agree that this defect can turn positive (a donor level), and that it is stable at a charge of +2, +1 and 0. A level counts here however deep it is, and needn't dope the crystal. Of the levels that can be compared, (+1/0) differs most: r²SCAN+rVV10, HSE06 and DD-RSH-CAM put it 66%, 57% and 46% of the way up their gaps, and differ by 20% of the gap. These results aren't independent: the hybrids start from r²SCAN+rVV10's structures and spins, or from each other's, and try no other charge, and r²SCAN+rVV10 takes HSE06's band edges.", "formation_energy_from_the_elements_in_mid_gap": {"about": "The guest comes from its element at 0 K, and any atom that it replaces returns to its own, so no compound limits their chemical potentials. The Fermi level is in the middle of HSE06's gap, and each method has its own lowest charge there. The elements have r²SCAN's structures and magnetic orders in each method, but for weak moments and moves worth under 0.05 eV, and any change that r²SCAN found in a larger supercell is added in each. Unless it's noted otherwise, the r²SCAN and rev-vdW-DF2 values are VASP's, shifted by our DFT code's difference from it on single points in r²SCAN. The HSE06 value comes from the same code and supercells as its levels, with no dispersion forces. The rev-vdW-DF2 value comes from single points in VASP on r²SCAN's structures and spins, at each charge within 0.5 eV of the lowest in r²SCAN. HSE06's and rev-vdW-DF2's formation energies haven't been checked against measurements. HSE06's value rests on elemental Ru, and a hybrid is poorly suited to a metal with partly filled d bands.", "r²SCAN+rVV10": {"program": "VASP, shifted towards our DFT code", "charge": 1, "energy_eV": 1.7}, "HSE06": {"program": "our DFT code", "charge": 1, "energy_eV": 1.32, "by_charge_with_fermi_level_at_valence_band_top_eV": {"+2": 0.52, "+1": 0.65, "0": 1.42}}, "rev-vdW-DF2": {"program": "VASP, shifted towards our DFT code", "charge": 1, "energy_eV": 1.86}, "agreement": {"on_the_sign": "they agree", "spread_eV": 0.54, "spread_as_percent_of_the_mean_size": 33}}, "explaining_quantities": {"about": "These are for the first supercell, and the charges that came out stable, except those whose energy is only an estimate. Each functional relaxes from the last one's structure, and stops once it's predicted to gain under 8 meV more (16 in r²SCAN, after its first step), so distances may be a few hundredths of an Å off its own minimum, or still the last one's. One k-point can split bonds that should be equal, by as much as 6% for a soft centre in a narrow gap, and so a splitting of that size doesn't show a real distortion. A guest's move off its site may be false too. Orbitals are Kohn–Sham ones at the supercell's one k-point, which misses the band edges, and count from that functional's own valence-band top with no correction for the cell's charge, so they aren't transition levels. The nearest atoms needn't all be bonded.", "host_band_edges_on_r²SCAN+rVV10's_structure_with_the_mean_potentials_aligned": {"r²SCAN+rVV10": {"valence_band_top_eV": 0.0, "conduction_band_bottom_eV": 1.02}, "HSE06": {"valence_band_top_eV": -0.25, "conduction_band_bottom_eV": 1.08}}, "host_static_permittivity_in_r²SCAN_principal_values": [11.1, 11.1, 11.2], "r²SCAN+rVV10": {"moments_and_shares": "within VASP's atomic spheres", "by_charge": {"+2": {"nearest_atoms_Å": {"Al": [2.68, 2.71, 2.73, 2.75], "As": [2.85, 2.87], "Sb": [2.92, 2.92, 2.93, 2.93]}, "largest_move_of_a_host_atom_Å": 0.12, "the_cell's_moment_μB": 0, "highest_filled_orbital": {"eV": -0.39, "percent_on_the_guest": 8}, "lowest_empty_orbital": {"eV": 0.66, "percent_on_the_guest": 66}}, "+1": {"nearest_atoms_Å": {"Al": [2.62, 2.66, 2.69, 2.7], "Sb": [2.9, 2.91, 2.91, 2.91], "As": [3.03, 3.04]}, "largest_move_of_a_host_atom_Å": 0.09, "the_cell's_moment_μB": 1, "moment_on_the_guest_μB": 0.82, "highest_filled_orbital": {"eV": 0.2, "percent_on_the_guest": 62}, "lowest_empty_orbital": {"eV": 0.86, "percent_on_the_guest": 61}}, "0": {"nearest_atoms_Å": {"Al": [2.62, 2.62, 2.63, 2.64], "Sb": [2.97, 2.97, 2.98, 2.98], "As": [2.97, 2.98]}, "largest_move_of_a_host_atom_Å": 0.03, "the_cell's_moment_μB": 2, "moment_on_the_guest_μB": 1.48, "highest_filled_orbital": {"eV": 0.66, "percent_on_the_guest": 59}, "lowest_empty_orbital": {"eV": 1.47, "percent_on_the_guest": 18}}}}, "HSE06": {"moments_and_shares": "Hirshfeld's and Voronoi's, in our DFT code", "by_charge": {"+2": {"nearest_atoms_Å": {"Al": [2.68, 2.72, 2.73, 2.75], "As": [2.84, 2.86], "Sb": [2.91, 2.91, 2.91, 2.91]}, "largest_move_of_a_host_atom_Å": 0.12, "the_cell's_moment_μB": 0, "highest_filled_orbital": {"eV": -0.43, "percent_on_the_guest": 2}, "lowest_empty_orbital": {"eV": 1.14, "percent_on_the_guest": 43}}, "+1": {"nearest_atoms_Å": {"Al": [2.63, 2.66, 2.69, 2.7], "Sb": [2.89, 2.89, 2.9, 2.9], "As": [3.02, 3.04]}, "largest_move_of_a_host_atom_Å": 0.09, "the_cell's_moment_μB": 1, "moment_on_the_guest_μB": 0.8, "highest_filled_orbital": {"eV": -0.02, "percent_on_the_guest": 32}, "lowest_empty_orbital": {"eV": 1.34, "percent_on_the_guest": 38}}, "0": {"nearest_atoms_Å": {"Al": [2.62, 2.62, 2.63, 2.63], "Sb": [2.97, 2.97, 2.98, 2.98], "As": [2.97, 2.98]}, "largest_move_of_a_host_atom_Å": 0.03, "the_cell's_moment_μB": 2, "moment_on_the_guest_μB": 1.47, "highest_filled_orbital": {"eV": 0.51, "percent_on_the_guest": 31}, "lowest_empty_orbital": {"eV": 1.81, "percent_on_the_guest": 4}}}}, "DD-RSH-CAM": {"moments_and_shares": "Hirshfeld's and Voronoi's, in our DFT code", "by_charge": {"+2": {"nearest_atoms_Å": {"Al": [2.69, 2.72, 2.74, 2.76], "As": [2.84, 2.86], "Sb": [2.9, 2.91, 2.91, 2.91]}, "largest_move_of_a_host_atom_Å": 0.12, "the_cell's_moment_μB": 0, "highest_filled_orbital": {"eV": -0.44, "percent_on_the_guest": 1}, "lowest_empty_orbital": {"eV": 1.36, "percent_on_the_guest": 40}}, "+1": {"nearest_atoms_Å": {"Al": [2.63, 2.66, 2.7, 2.7], "Sb": [2.89, 2.9, 2.9, 2.9], "As": [3.02, 3.04]}, "largest_move_of_a_host_atom_Å": 0.09, "the_cell's_moment_μB": 1, "moment_on_the_guest_μB": 0.91, "highest_filled_orbital": {"eV": -0.22, "percent_on_the_guest": 23}, "lowest_empty_orbital": {"eV": 1.44, "percent_on_the_guest": 37}}, "0": {"nearest_atoms_Å": {"Al": [2.62, 2.62, 2.63, 2.63], "As": [2.97, 2.98], "Sb": [2.97, 2.98, 2.98, 2.99]}, "largest_move_of_a_host_atom_Å": 0.03, "the_cell's_moment_μB": 2, "moment_on_the_guest_μB": 1.59, "highest_filled_orbital": {"eV": 0.28, "percent_on_the_guest": 23}, "lowest_empty_orbital": {"eV": 1.87, "percent_on_the_guest": 4}}}}}, "structure": {"host": {"relaxed_in": "r²SCAN+rVV10", "relaxed_by": "our DFT code", "cell": {"a": 4.179, "c": 5.918}, "sites": [["Al", "2g", 0, 0.5, 0.2691], ["Sb", "1a", 0, 0, 0], ["As", "1c", 0.5, 0.5, 0.5]], "starting_structure": "an ordered model of a disordered alloy, made by putting other elements into a structure from the Materials Project or the Crystallography Open Database and relaxing it with the learned potential PET-OMat"}, "defect_in_r²SCAN+rVV10": {"supercell_vectors_Å": [[-4.179, -8.358, -5.918], [4.179, -8.358, 5.918], [-8.358, 4.179, 5.918]], "the_16_nearest_atoms_from_the_guest_by_charge_Å": {"+2": [["Al", 2.14, 0.0, 1.61], ["Al", -2.18, -0.01, 1.61], ["Al", 0.0, -2.16, -1.66], ["Al", -0.02, 2.2, -1.65], ["As", -0.03, -0.01, 2.85], ["As", 0.01, 0.03, -2.86], ["Sb", 2.06, -2.07, -0.04], ["Sb", 2.05, 2.09, -0.04], ["Sb", -2.06, -2.08, -0.03], ["Sb", -2.07, 2.07, -0.02], ["Al", -0.03, 2.12, 4.26], ["Al", -2.13, 0.0, -4.28], ["Al", -0.03, -2.14, 4.28], ["Al", 2.13, 0.01, -4.32], ["Al", 2.04, -4.18, 1.6], ["Al", 2.05, 4.19, 1.6]], "+1": [["Al", 2.05, 0.0, 1.63], ["Al", -2.07, 0.0, 1.66], ["Al", -0.02, 2.09, -1.7], ["Al", -0.02, -2.1, -1.7], ["Sb", 2.04, -2.07, -0.04], ["Sb", 2.04, 2.07, -0.05], ["Sb", -2.05, 2.07, 0.0], ["Sb", -2.04, -2.07, 0.0], ["As", 0.0, 0.0, 3.03], ["As", -0.01, -0.01, -3.04], ["Al", 0.0, -2.12, 4.36], ["Al", -0.01, 2.12, 4.36], ["Al", 2.12, -0.01, -4.37], ["Al", -2.12, -0.01, -4.38], ["Al", 2.03, -4.17, 1.58], ["Al", 2.05, 4.17, 1.58]], "0": [["Al", 2.09, 0.01, 1.59], ["Al", -2.08, -0.01, 1.59], ["Al", 0.0, 2.08, -1.61], ["Al", 0.0, -2.09, -1.61], ["Sb", -2.1, 2.09, 0.0], ["Sb", 2.11, -2.1, -0.01], ["As", 0.0, -0.01, 2.97], ["As", 0.0, 0.0, -2.98], ["Sb", -2.1, -2.12, 0.0], ["Sb", 2.11, 2.12, -0.01], ["Al", -0.01, 2.1, 4.32], ["Al", 0.0, -2.11, 4.32], ["Al", 2.1, 0.0, -4.33], ["Al", -2.11, 0.01, -4.34], ["Al", -2.07, 4.18, 1.6], ["Al", 2.07, -4.18, 1.6]]}}}, "notes": {"on all the methods": ["Charges from +4 to −2 were calculated, in a supercell of 48 atoms whose images lie 11.1 Å apart. There, at one mean-value k-point, away from Γ, VASP relaxed 149 defect structures with PBEsol, and then, with r²SCAN+rVV10, the best at each charge that the defect held. A relaxation stops, often at its first step in the second functional, once it is predicted to gain under 4 meV more in the first or 8 meV in the second (16 after its first step), and that gain is counted. One that runs out of steps may have up to 50 meV left. The size correction (after Kumagai and Oba) uses a static permittivity of 11.1 to 11.2 by axis. Of the structures in PBEsol, 96 began from random places, at charges of +2, +1, 0 and −1. An earlier best structure at each such charge was also relaxed further in PBEsol, towards a tolerance of 0.2 meV. Where PBEsol left other forms near the best there, the lowest few were relaxed in r²SCAN+rVV10 too. Last, eleven in PBEsol began from the best structure of a nearby charge. That stage found no clearly lower state that is counted. Since the first supercell's size can decide between close structures, one more of them, at a charge of 0, was relaxed in r²SCAN+rVV10 in a larger one too. No clearly lower state came of that.", "Only its likeliest places and some random ones were calculated, so a lower one may have been missed.", "A guest that takes a host atom's site, and leaves that atom between the others, can count as this defect too, but the search often misses such forms. The values aren't compared with those of the two as separate defects, which may cost less.", "Only the nearest neighbours are listed, so longer bonds may be left out.", "Every value leaves out spin–orbit coupling, which in r²SCAN+rVV10 narrows the host's gap by 0.17 eV (17%).", "The host was relaxed with its symmetry kept. On a coarser k-mesh that both codes took, VASP's gap with the supercell's PAW files differs from our DFT code's in HSE06 by +0.025 eV (+1.9%), and in DD-RSH-CAM by +0.101 eV (+7.2%). The conduction-band bottom is set by our DFT code's gap, so depths below it from VASP's cells would change by as much against VASP's own.", "DD-RSH-CAM's share of exact exchange comes from the electronic permittivity in r²SCAN, and wasn't made self-consistent. Fitted to the screening in the random-phase approximation on r²SCAN's bands, its inverse range is 1.17 Å⁻¹.", "The search can still miss a lower structure. In 91 settled defects of a random sample, twelve further random starting structures at each charge that they held lowered the least energy at some Fermi level by over 0.1 eV in 11, in r²SCAN's first supercell. The median of those falls was 0.4 eV (17% of the gap), and the largest 1.9 eV. Counting unstable charges too, 27 of 424 states fell by over 0.1 eV. This record's search had one more round than was tested there, and how often that still misses a structure wasn't measured.", "To scale any error here, 0.1 eV is 7.5% of this crystal's gap in HSE06. The tests and other runs of ours that the methods' notes cite mostly used earlier builds of the programs."], "on r²SCAN+rVV10": ["Aligned by the mean electrostatic potential, HSE06's valence-band top lies 0.25 eV below r²SCAN+rVV10's, and its conduction-band bottom 0.06 eV above r²SCAN+rVV10's, whose gap is 1.02 eV with the supercell's settings. Unless it is said below, a deep level stays put while those edges move, so its depth changes by that edge's shift.", "With r²SCAN+rVV10, VASP also relaxed the states that are stable or nearly so in a larger supercell, of 96 atoms whose images lie 14.5 Å apart, and corrected them likewise. That changed their energies by +0.02 eV at +2, +0.02 eV at +1, +0.03 eV at 0 and +0.05 eV at −1. In that cell they and the perfect crystal were last relaxed with four k-points in place of one, which by itself changed their energies by up to 0.08 eV. The results include those changes, while the structures and the relaxation that follows a capture are the first cell's. Any other charge takes the change of the nearest one that was repeated. Counting from the valence-band top, the first cell alone gave (+2/+1) at 0.28 eV; (+1/0) at 0.87 eV.", "No negative state was found to be stable in the gap (though the crossing (0/−1) lies only 0.30 eV inside the conduction band).", "At a charge of +2, it has 4 Al at 2.68 to 2.75 Å, 2 As at 2.86 Å and 4 Sb at 2.93 Å. At a charge of +1, with one unpaired electron and 85% of the atoms' spin on one Ru, it has 4 Al at 2.62 to 2.70 Å, 4 Sb at 2.91 Å and 2 As at 3.04 Å. At a charge of 0, with two unpaired electrons and 87% of the atoms' spin on one Ru, it has 4 Al at 2.63 Å, 4 Sb at 2.98 Å and 2 As at 2.98 Å.", "At a charge of −2 it or the atoms near it can rearrange, but the best such structure that was found misses being stable by 0.66 eV where it comes nearest: it has 4 Al at 2.41 to 2.47 Å, 2 As at 2.69 to 2.76 Å and 2 Sb at 2.83 to 2.90 Å.", "These energies put the crystal 37 meV per atom above its competing phases of other formulas, so it is taken as level with them, which narrows the chemical potentials' range or fixes them. From its element at 0 K, whatever else that would form, it costs 1.30 eV less.", "At a charge of 0 the defect can capture a hole from the valence-band top, which frees 0.88 eV. The atoms then move, by 2.5 amu^½ Å in mass-weighted distance, and give 0.14 eV to phonons, so the emission peaks at 0.74 eV. Of that relaxation, 0.03 eV is the correction for the cell's size, mostly for the ions' polarisation beyond it. The motion and its forces are only those within the cell. By the forces that set off that motion, the phonons' mean energy is 26 meV, and so the Huang–Rhys factor is 5.3. That makes the band 0.14 eV wide at half its height in the cold, and 0.21 eV at 300 K. The two states' parabolas cross 0.98 eV up, which is the classical barrier to capture without light. Any error in HSE06's gap passes into these energies. Stiff modes rule the phonons' mean energy, so the Huang–Rhys factor is a lower bound. This isn't the light of a transition within Ru's own d or f shells, which wasn't calculated. In our tests of an earlier version of this method in GaN, emission peaks were 0.15 to 0.9 eV too low, or 4 to 26% of its gap.", "Where Ru has a partly filled d or f shell, its levels are less sure, since r²SCAN misplaces such a shell. That near the valence-band top, and at so high a charge, (+2/+1) may not lie in the gap at all, given the error of the correction for the cell's size.", "With the Fermi level at the valence-band top, the formation energy is 4.87 eV at a charge of +4 and 3.81 eV at +3. By these runs those charges are never stable, and in a larger cell the defect may not keep them.", "The chemical potentials rest on energies at 0 K in r²SCAN+rVV10, by our DFT code, of the elements, the host and any competing phases, each relaxed within its symmetry and searched for lower magnetic states in small cells. Those phases were picked from lists of known and predicted crystals by earlier calculations and learned potentials' estimates, so one may have been missed. Unmeasured cells that seem to be only the host with a little of the guest weren't counted."], "on HSE06": ["Our DFT code then relaxed the perfect cell and eight of the defect's structures in HSE06, on the same lattice but without dispersion forces. The perfect cell's atoms moved by up to 0.01 Å, which gained 0.01 eV, and the defect's structures were given the same moves beforehand. The valence-band top and the gap of 1.34 eV are HSE06's by our DFT code for the crystal's own cell, whose atoms were relaxed likewise, but on a k-mesh and with its symmetry kept. That widened the gap by 0.01 eV.", "At each structure's end our DFT code searched for a lower electronic state, with the net spin free. The atoms were held in that search, so it can miss a state that is lower only once they have moved. For the states that count it found none more than 0.03 eV lower.", "With r²SCAN+rVV10, VASP also relaxed the states that are stable or nearly so in a larger supercell, of 96 atoms whose images lie 14.5 Å apart, and corrected them likewise. That changed their energies by +0.02 eV at +2, +0.02 eV at +1, +0.03 eV at 0 and +0.05 eV at −1. In that cell they and the perfect crystal were last relaxed with four k-points in place of one, which by itself changed their energies by up to 0.08 eV. HSE06 wasn't run in that cell, and its energies at those charges are given the same changes. Any other charge takes the change of the nearest one that was repeated.", "As the Fermi level rises through the gap, the defect's charge goes from +2 to +1, then 0. (+2/+1) lies 0.13 eV above the valence-band top and 1.21 eV below the conduction-band bottom. (+1/0) lies 0.77 eV above the valence-band top and 0.58 eV below the conduction-band bottom. No negative state was found to be stable in the gap (though the crossing (0/−1) lies only 0.34 eV inside the conduction band).", "Counting from the valence-band top, the study from r²SCAN+rVV10's energies, in HSE06's gap of 1.33 eV on r²SCAN's structure, has (+2/+1) at 0.29 eV; (+1/0) at 0.88 eV.", "At a charge of +2, it has 4 Al at 2.68 to 2.75 Å, 2 As at 2.85 Å and 4 Sb at 2.91 Å. At a charge of +1, with one unpaired electron and 75% of the atoms' spin on one Ru, it has 4 Al at 2.63 to 2.70 Å, 4 Sb at 2.89 Å and 2 As at 3.03 Å. At a charge of 0, with two unpaired electrons and 73% of the atoms' spin on one Ru, it has 4 Al at 2.62 Å, 4 Sb at 2.97 Å and 2 As at 2.98 Å.", "At a charge of −2 it can rearrange, but the best such structure that was found misses being stable by 0.75 eV where it comes nearest: it has 4 Al at 2.40 to 2.46 Å, 2 As at 2.68 to 2.75 Å and 2 Sb at 2.81 to 2.89 Å.", "In HSE06 some of the charge is in a band at a charge of +4 and +3, so those are left out.", "The defect's own relaxation in HSE06 gained 0.01 eV at +2, 0.01 eV at +1, 0.01 eV at 0, 0.01 eV at −1 and 0.02 eV at −2.", "At a charge of 0 the defect can capture a hole from the valence-band top, which frees 0.77 eV. The atoms then move, by 2.7 amu^½ Å in mass-weighted distance, and give 0.16 eV to phonons, so the emission peaks at 0.60 eV. Of that relaxation, 0.03 eV is the correction for the cell's size, mostly for the ions' polarisation beyond it. The motion and its forces are only those within the cell. By the forces that set off that motion, the phonons' mean energy is 26 meV, and so the Huang–Rhys factor is 6.2. That makes the band 0.15 eV wide at half its height in the cold, and 0.22 eV at 300 K. The two states' parabolas cross 0.57 eV up, which is the classical barrier to capture without light. Any error in HSE06's gap passes into these energies. Stiff modes rule the phonons' mean energy, so the Huang–Rhys factor is a lower bound. This isn't the light of a transition within Ru's own d or f shells, which wasn't calculated. This hybrid's light, as it's calculated here, wasn't checked against measurement.", "Where Ru has a partly filled d or f shell, its levels are less sure, since its starting structures and spins come from semilocal functionals, and a hybrid too can misplace such a shell. That near the valence-band top, and at so high a charge, (+2/+1) may not lie in the gap at all, given the error of the correction for the cell's size."], "on DD-RSH-CAM": ["Our DFT code then relaxed the perfect cell and eight of the defect's structures in DD-RSH-CAM, on the same lattice but without dispersion forces. The perfect cell's atoms moved by up to 0.01 Å, which gained 0.00 eV, and the defect's structures were given the same moves beforehand. The valence-band top and the gap of 1.42 eV are DD-RSH-CAM's by our DFT code for the crystal's own cell, whose atoms were relaxed likewise, but on a k-mesh and with its symmetry kept. That widened the gap by 0.01 eV. DD-RSH-CAM's share of exact exchange falls from 100% at short range to 11% at long range, which is the inverse of the crystal's electronic permittivity, and is half way between at 0.4 Å.", "At each structure's end our DFT code searched for a lower electronic state, with the net spin free. The atoms were held in that search, so it can miss a state that is lower only once they have moved. For the states that count it found none more than 0.03 eV lower.", "With r²SCAN+rVV10, VASP also relaxed the states that are stable or nearly so in a larger supercell, of 96 atoms whose images lie 14.5 Å apart, and corrected them likewise. That changed their energies by +0.02 eV at +2, +0.02 eV at +1, +0.03 eV at 0 and +0.05 eV at −1. In that cell they and the perfect crystal were last relaxed with four k-points in place of one, which by itself changed their energies by up to 0.08 eV. DD-RSH-CAM wasn't run in that cell, and its energies at those charges are given the same changes. Any other charge takes the change of the nearest one that was repeated.", "As the Fermi level rises through the gap, the defect's charge goes from +2 to +1, then 0. (+2/+1) lies 0.06 eV above the valence-band top and 1.36 eV below the conduction-band bottom. (+1/0) lies 0.66 eV above the valence-band top and 0.76 eV below the conduction-band bottom. No negative state was found to be stable in the gap.", "Counting from the valence-band top, the study from r²SCAN+rVV10's energies, in HSE06's gap of 1.3 eV, has (+2/+1) at 0.29 eV; (+1/0) at 0.88 eV. That puts (+2/+1) 1.05 eV and (+1/0) 0.45 eV below HSE06's conduction-band bottom.", "At a charge of +2, it has 4 Al at 2.69 to 2.76 Å, 2 As at 2.85 Å and 4 Sb at 2.91 Å. At a charge of +1, with one unpaired electron and 76% of the atoms' spin on one Ru, it has 4 Al at 2.63 to 2.70 Å, 4 Sb at 2.90 Å and 2 As at 3.03 Å. At a charge of 0, with two unpaired electrons and 79% of the atoms' spin on one Ru, it has 4 Al at 2.62 Å, 4 Sb at 2.98 Å and 2 As at 2.98 Å.", "In DD-RSH-CAM some of the charge is in a band at a charge of +4 and +3, so those are left out.", "The defect's own relaxation in DD-RSH-CAM gained 0.01 eV at +2, 0.01 eV at +1, 0.01 eV at 0, 0.01 eV at −1 and 0.02 eV at −2.", "At a charge of +1 the defect can capture an electron from the conduction-band bottom, which frees 0.76 eV. The atoms then move, by 2.8 amu^½ Å in mass-weighted distance, and give 0.17 eV to phonons, so the emission peaks at 0.59 eV. Of that relaxation, 0.03 eV is the correction for the cell's size, mostly for the ions' polarisation beyond it. The motion and its forces are only those within the cell. By the forces that set off that motion, the phonons' mean energy is 26 meV, and so the Huang–Rhys factor is 6.6. That makes the band 0.16 eV wide at half its height in the cold, and 0.23 eV at 300 K. The two states' parabolas cross 0.50 eV up, which is the classical barrier to capture without light. Any error in DD-RSH-CAM's gap passes into these energies. Stiff modes rule the phonons' mean energy, so the Huang–Rhys factor is a lower bound. This isn't the light of a transition within Ru's own d or f shells, which wasn't calculated. This hybrid's light, as it's calculated here, wasn't checked against measurement.", "Where Ru has a partly filled d or f shell, its levels are less sure, since its starting structures and spins come from semilocal functionals, and a hybrid too can misplace such a shell. That near the valence-band top, and at so high a charge, (+2/+1) may not lie in the gap at all, given the error of the correction for the cell's size."]}, "run_times": ["HSE06 single point, with a search for lower states, in our DFT code, 2 runs (48 to 49 atoms): 197 to 210 s each on 8 vCPUs (AMD EPYC, Intel Xeon).", "HSE06 relaxation, with a search for lower states, in our DFT code, 9 runs (48 to 49 atoms): 181 to 1,200 s each on 8 vCPUs (AMD EPYC, Intel Xeon).", "HSE06 band edges of the host in our DFT code, 2 runs (4 atoms): 6 s each on 16 vCPUs (AMD EPYC).", "HSE06 relaxation of the host's own cell in our DFT code (4 atoms): 9 s on 8 vCPUs (AMD EPYC).", "DD-RSH-CAM single point, with a search for lower states, in our DFT code, 2 runs (48 to 49 atoms): 254 to 513 s each on 8 vCPUs (Intel Xeon).", "DD-RSH-CAM relaxation, with a search for lower states, in our DFT code, 9 runs (48 to 49 atoms): 280 to 3,742 s each on 8 vCPUs (AMD EPYC, Intel Xeon).", "DD-RSH-CAM band edges of the host in our DFT code, 2 runs (4 atoms): 7 s each on 16 vCPUs (AMD EPYC).", "DD-RSH-CAM relaxation of the host's own cell in our DFT code (4 atoms): 16 s on 8 vCPUs (Intel Xeon).", "HSE06 single point of a reference in our DFT code (2 atoms): 35 s on 8 vCPUs (AMD EPYC).", "r²SCAN+rVV10 single point, with a search for lower states, in our DFT code, 4 runs (48 to 49 atoms): 60 to 148 s each on 8 vCPUs (AMD EPYC, Intel Xeon).", "r²SCAN+rVV10 single point of a reference in our DFT code (2 atoms): 4 s on 8 vCPUs (AMD EPYC).", "G₀W₀ of the host in our DFT code (4 atoms): 28 s on 16 vCPUs (Intel Xeon).", "G₀W₀ of a doped supercell in our DFT code (49 atoms): 155 s on 16 vCPUs (Intel Xeon)."]}